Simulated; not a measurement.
{"film": "amorphous In–Ga–Zn oxide (In:Ga:Zn = 2:1:1)", "defect": "one added H", "method": "Plane-wave PAW DFT in VASP 6.6.1, with the potentials In_d, Ga_d_GW, Zn, O and H, at 450 eV, in a periodic amorphous cell of about 72 metal atoms, made self-consistent at the one k-point (¼, ¼, ¼). Each run begins with a rough one in PBEsol, which in a charged cell gives a BRMIX warning, as it starts from neutral atoms. Every run is a single point at a structure that r²SCAN relaxed in our DFT code, in a cell that a learned potential had quenched. A defect's structure is a minimum from a search about one site. It needn't be the lowest there, nor its charge the stable one. The cell has one defect for about 100 O, and a uniform background cancels any charge. Its O are matched to the perfect film's by the least movement, which also names any vacant site, and a distance from the defect is from the nearest of that site and its H. r²SCAN and LAK are meta-GGAs, and HSE06 is a screened hybrid. A shift is a core electron's binding energy, as XPS sees it, less its element's mean in the perfect cell. An initial-state shift has no hole, and is that of the depth of r²SCAN's 1s level, for the metals too. A shift with the hole comes from the cost in total energy of taking an electron from one atom's O 1s, In 3d, Ga 2p or Zn 2p shell and out of the cell, while the valence electrons relax, without spin, and the atoms and the other core electrons are held. That cost less the 1s level's depth is set against its mean over eight O, or two atoms of that metal, drawn at random from the perfect cell, and the difference is added to the initial-state shift. A defect's cell is aligned with the perfect one on the levels of the half of the atoms that lie furthest from the defect. The atoms described are any hydroxyl's O, the nearest metal to any H on metal and, where electrons are trapped, the nearby metal or pair of metals whose spheres gain most s electrons in r²SCAN. Beside an H, those must also match the metals that hold the electrons in our DFT code. If that leaves no O or no metal, the most changed one is added, which is that within 4 Å whose 1s level the defect moves most, up or down. In, Ga and Zn count as bonded to O within 2.65, 2.35 and 2.5 Å, and to H within 2.45, 2.2 and 2.25, and H to O within 1.3.", "film's_making": "The film is modelled by 8 cubic, periodic and stoichiometric cells of 171 atoms, with no surface and no hydrogen of their own. A learned potential cooled each from a melt, at 10 K/ps from 1,900 to 700 K, at no pressure. r²SCAN relaxed the cells to zero pressure, though a cube keeps a shear stress of about 1 GPa, and aged them: it put a vacancy (neutral, and +2) or a proton at each O, or a hydride beside each metal atom, relaxed, undid that and relaxed again, and kept any form that was over 0.04 eV lower with no O–O or metal–metal bond. A wider search can still find lower ones. A sputtered or ALD film isn't made so, and its structure may differ.", "known_errors": "An initial-state shift can have the wrong sign beside a defect: in our first 450 or so defects, r²SCAN's hole added 0.4 to 1.0 eV at a hydroxyl, and took 0.3 to 1.0 eV from a metal with trapped electrons, 0.2 ± 0.1 from a hydride's metal and 0.1 ± 0.2 from an O beside a vacancy. Beside a charged defect that was alone, with no free carriers, the shifts would be roughly 0.2 eV higher for each positive charge and lower for each negative one, which can be 100% of them, and that isn't added. The few drawn atoms leave the zero of the shifts with a hole unsure by about 0.04 eV, or 8% of a shift of 0.5 eV. In five defects' cells, a cutoff of 600 eV or four k-points moved r²SCAN's shifts by at most 0.01 eV, or 2% of their mean size. Between gases, such shifts were within about 5% of those of PySCF with all electrons, though each metal had only two or three gases. No larger cell was tried, and no second code has repeated a film.", "lab_check": "Against hydroxyls' measured O 1s shifts in eight crystalline hydroxides and oxyhydroxides, r²SCAN's were 14% (0.16 eV) off on average, mostly too small, which passes our bar of 25%. LAK's and HSE06's were 12% off. In amorphous InGaZnO₄, ZnGa₂O₄ and ZnAl₂O₄, seven separations of O 1s from a metal's line, less the same in that metal's own oxide, were 92% (0.23 eV) off in r²SCAN, which misses that bar, though the sources themselves scatter by 0.1 to 0.3 eV. The shifts of metal–metal bonds in GaSe and InSe had the right sign and were 33% too small, but are too few for a test. No shift at a vacancy or a hydride was checked.", "series": "XPS shifts: added H atoms in amorphous In–Ga–Zn oxide (In:Ga:Zn = 2:1:1)", "cell": {"name": "cell 4, site 159", "atoms_with_no_defect": "In36 Ga18 Zn18 O99", "side_Å": 13.0, "film's_density_g/cm³": 6.1}, "charge": "+1", "hydrogen_is": "a hydroxyl", "atoms_within_4_Å_of_the_defect_or_described_below,_by_their_numbers_in_this_cell,_xyz_in_Å": "H 171: 0.00 0.00 0.00; O 138: -0.02 0.40 0.90; O 83: 0.13 -0.69 -1.58; Zn 67: 0.79 -0.88 2.19; In 20: -1.90 1.18 1.22; In 34: 2.03 -1.30 -0.99; Ga 49: 0.26 0.96 -2.48; O 159: -2.71 -0.64 0.02; O 152: 1.07 2.20 -1.38; O 166: 2.51 -0.85 0.99; O 93: 0.11 -2.55 1.43; In 17: -1.69 -2.52 0.49; In 4: -2.17 -0.91 -2.23; O 142: -1.63 1.07 -2.77; Zn 59: 3.06 0.90 1.41; O 86: -0.66 2.89 2.04; In 14: 0.84 3.54 0.55; O 111: 3.22 0.13 -1.89; O 103: 2.19 2.51 1.89; O 140: -3.08 2.43 0.13; O 153: -2.17 -2.98 -1.45", "atoms": [{"line": "O 1s of atom 138", "is": "a hydroxyl's O", "neighbours_(and_how_many_O_each_metal_has)": "Zn at 1.98 Å (5 O), In at 2.06 Å (5 O); H at 0.985 Å", "from_the_defect_Å": 0.98, "in_the_perfect_film": "Zn at 1.97 Å (5 O), In at 2.10 Å (5 O), In at 2.21 Å (5 O), In at 2.48 Å (5 O)", "moved_from_there_Å": 0.76, "initial-state_shift_in_r²SCAN_eV": 0.24, "of_which_the_change_from_the_perfect_film_eV": 0.5, "shift_with_the_hole_eV": {"r²SCAN": 0.95, "LAK": 1.1, "HSE06": 0.96}}, {"line": "In 3d of atom 17", "is": "the most changed metal within 4 Å", "neighbours": "O at 2.03, 2.05, 2.07, 2.19 and 2.52 Å; nearest metal Ga at 3.07 Å", "from_the_defect_Å": 3.07, "in_the_perfect_film": "O at 2.10, 2.11, 2.11, 2.16 and 2.21 Å; nearest metal Zn at 3.07 Å", "moved_from_there_Å": 0.47, "initial-state_shift_in_r²SCAN_eV": 0.46, "of_which_the_change_from_the_perfect_film_eV": 0.31, "shift_with_the_hole_eV": {"r²SCAN": 0.47, "LAK": 0.46, "HSE06": 0.5}}], "other_atoms_within_4_Å": {"columns": "the atom (and its neighbours), its distance from the defect in Å, its initial-state shift in r²SCAN, and the change in that from the perfect film, in eV", "rows": ["O 83 (In2Ga) 1.73 0.25 0.44", "Zn 67 (5 O) 2.49 -0.28 0.02", "In 20 (5 O) 2.54 -0.09 0.01", "In 34 (4 O, was 5 O) 2.61 0.43 0.22", "Ga 49 (4 O) 2.67 0.22 0.05", "O 159 (In4) 2.78 0.15 0.27", "O 152 (In2Ga) 2.81 0.22 -0.08", "O 166 (In2Zn2) 2.83 -0.02 -0.11", "O 93 (InGaZn) 2.92 0.11 0.23", "In 4 (6 O) 3.24 -0.04 0.14", "O 142 (In2GaZn) 3.39 0.26 0.05", "Zn 59 (4 O) 3.48 -0.02 -0.03", "O 86 (In4) 3.60 -0.20 -0.24", "In 14 (6 O) 3.68 0.11 0.00", "O 111 (In2Ga) 3.74 0.22 0.17", "O 103 (In2Zn2) 3.83 0.16 -0.13", "O 140 (InGaZn) 3.92 -0.34 0.10", "O 153 (In4) 3.96 0.50 0.17"]}, "initial-state_shifts_in_r²SCAN_of_the_cell's_98_O_other_than_a_hydroxyl's": {"mean_change_from_the_perfect_film_of_the_11_within_4_Å_eV": 0.08, "greatest_eV": {"here": 0.9, "at_the_same_sites_in_the_perfect_film": 0.83}, "number_over_+0.8_eV": {"here": 1, "at_the_same_sites_in_the_perfect_film": 1}}, "rough_addition_to_the_shifts_beside_the_defect_if_it_were_alone,_with_no_background_or_free_carriers,_as_a_point_charge_in_the_film's_calculated_static_permittivity_eV": 0.19, "mean_seconds_for_one_hole_on_16_vCPUs,_with_the_last_two_starting_from_r²SCAN's_orbitals": {"the start in PBEsol": 192, "r²SCAN": 338, "LAK": 484, "HSE06": 2156}, "run_times": ["r²SCAN ground state, with core levels and field gradients, in VASP, 2 runs (171 to 172 atoms): 772 to 796 s each on 16 vCPUs (AMD EPYC).", "single points with a core hole in r²SCAN, then LAK, then HSE06, in VASP, 2 runs (172 atoms): 2,913 to 3,429 s each on 16 vCPUs (AMD EPYC).", "LAK ground state, with core levels and field gradients, in VASP (172 atoms): 849 s on 16 vCPUs (Intel Xeon).", "HSE06 ground state, with core levels and field gradients, in VASP (172 atoms): 3,756 s on 16 vCPUs (AMD EPYC)."]}